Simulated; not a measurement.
{"step": "Mo(NH2)Br3* → Mo(NH)Br3* + H*", "face": "β-Mo₂N(001)", "about": "Part of a network of reactions for the thermal atomic layer deposition of Mo2N on itself. The slab was cut from the crystal at rev-vdW-DF2's lattice (a = 4.244, c = 7.987 Å), and is 10.3 Å thick, with its lowest 67% of atoms held and Mo and N outermost. In rev-vdW-DF2 it had the lowest surface energy of 12 endings with the film's own formula, of 8 low-index faces that aren't polar, each in its smallest cell. In rev-vdW-DF2's tests of this slab with Cl, CO and an adatom, a finer k-mesh than the energies' moved an energy of adsorption by up to 0.03 eV (1.3%), a wider cell (where the site was the same) by 0.01 eV (0.4%), and more held layers by 0.01 eV (0.6%), where the percentages are of those energies' mean size. In rev-vdW-DF2 3.5% of the bulk crystal's phonon modes are imaginary, down to 125i cm⁻¹, so it may distort, though this slab didn't. By that functional's static energies this ending would take up more N wherever the film is stable, so a lone fragment here binds to a face that would probably be partly covered. Vibrations are taken on a rigid slab, so by the reduced mass the stretch of a bond to one of its N, other than H's, can be a quarter or more too low. The film is taken to be this form of the crystal, though it may grow in another, or be amorphous.", "method": "Plane-wave PAW DFT in our DFT code. rev-vdW-DF2 made the structures and vibrations, from starts that learned potentials proposed, and r²SCAN+rVV10, optB88-vdW and RPBE are single points on those structures. optB88-vdW is close kin to rev-vdW-DF2, so their agreement shows little, and RPBE has no dispersion, so it binds large fragments too weakly. A star marks what is adsorbed. Each fragment is alone in its cell on a clean face, where a film that grows is crowded and rough. Energies are electronic, with no zero-point energy unless they say so. The slab is Mo72N36, with its lowest 72 atoms held, in a cell of 1.08 nm² by 25 Å, with a dipole correction. Its k-mesh is 2×2 shifted for structures and 3×3 shifted for energies, which are extrapolated from a Gaussian smearing of 0.2 eV. Each energy had a search for lower electronic states. rev-vdW-DF2's also tested for a magnet, and the other methods have spin only where it found one. Wavenumbers are with the slab held still, so by the reduced mass the stretch of a bond to one of its atoms is too low, by up to about half where that atom is much the lighter. Reactants and products are each at their lowest found, and apart, from runs that aren't among those timed here. Atoms count as bonded within 1.22 times the sum of their covalent radii plus 0.1 Å, and hollows of different stacking aren't told apart.", "search": "The learned potential PET-MAD began 18 scans and 40 guesses with the bonds half made, and refined the lowest, which it also tried at 24 other places. Another learned potential climbed from 32 copies of the lowest tops. DFT tried 2 of the lowest paths, and a lower one may exist. Moves between sites and conformers are taken to be faster than the step. One calculator jumped between all these structures, which is the likely cause of any warning on its trajectory's energy.", "known_errors": ["Against 15 barriers of small molecules on Ru, Rh, Ir and NiAl, derived from measurements (three are those of functionals that match molecular beams, one of them RPBE), the mean absolute error was 0.41 eV (46% of the mean size) in rev-vdW-DF2, 0.50 (55%) in r²SCAN+rVV10, 0.35 (39%) in optB88-vdW and 0.16 (18%) in RPBE. On average rev-vdW-DF2 put the 7 from the gas 0.56 eV (77%) too low, the 5 splittings on the surface 0.29 eV (31%) too low and the 3 recombinations 0.28 eV (22%) too high. In rev-vdW-DF2, 29 differences between them of over 0.2 eV (0.87 on average) were 58% off, and 86% had the right sign. So rev-vdW-DF2 missed our pass mark (0.2 eV and 25%, with differences under 50% off and 85% right in sign). RPBE met it. Trends between faces are barely tested. No measured case had a halogen, a precursor or a large ligand, or was on Mo or a silicide.", "In all 26 whole reactions that were checked against tabulated enthalpies (of metal halides, carbonyls and RuO₄), all four methods put the way from the gaseous precursor to the film too far uphill, by a mean 1.6 to 1.9 eV a molecule (47% to 57% of the mean size). Their spread doesn't show this error, and how it's shared among the steps is unknown.", "A random 162 steps were searched again on PET-MAD alone, about three times as hard and from another seed. In rev-vdW-DF2 its top was over 0.1 eV lower (about 14% of a typical barrier) in 24, and that much higher in 11. Only 10 of the lower ones were converged saddles that lead to the products, and those were at most 0.5 eV lower.", "As a test of the program alone, VASP made r²SCAN+rVV10 single points on the same structures for 1099 steps of smaller fragments without spin. Its barriers differed from our DFT code's by a mean 0.004 eV (0.6% of their mean size), and by at most 0.03."], "outcome": "The top is a saddle that was converged on DFT's forces, with a negative curvature along its mode. DFT relaxations from its two sides gave the structures before and after it. Those could stop at 0.05 eV/Å, so either may be a shelf and no true minimum.", "top_above_the_reactants_eV": {"rev-vdW-DF2": 1.25, "r²SCAN+rVV10": 1.64, "optB88-vdW": 1.3, "RPBE": 1.38, "range": "0.39 eV, 28% of their mean size (0.39 eV without RPBE)"}, "reaction_energy_eV": {"rev-vdW-DF2": 0.01, "r²SCAN+rVV10": 0.36, "optB88-vdW": 0.06, "RPBE": 0.11, "range": "0.35 eV, 259% of their mean size (0.35 eV without RPBE)", "signs": "too near zero to tell"}, "rates": {"about": "By transition-state theory, at kT/h over the highest in free energy of the top and the two sides, with no tunnelling, diffusion or count of equivalent paths. Where two fragments meet, a constant is per site, and is to be multiplied by both coverages. The adsorbate's atoms vibrate harmonically on a rigid slab, with imaginary modes and those under 50 cm⁻¹ raised to that, which understates the entropy of what is loosely bound.", "°C": [200, 300, 400], "forward": {"rev-vdW-DF2_zero_point_change_to_the_top_eV": -0.22, "rev-vdW-DF2_prefactor_over_the_top_at_300_°C_per_s": "9.5e+12", "log10_rate_constant_per_s": {"rev-vdW-DF2": [1.9, 3.9, 5.3], "r²SCAN+rVV10": [-2.2, 0.5, 2.5], "optB88-vdW": [1.4, 3.5, 5.0], "RPBE": [0.6, 2.8, 4.4], "range": [4.1, 3.4, 2.8], "range_without_RPBE": [4.1, 3.4, 2.8]}}, "backward": {"rev-vdW-DF2_zero_point_change_to_the_top_eV": 0.0, "rev-vdW-DF2_prefactor_over_the_top_at_300_°C_per_s": "7.7e+12", "log10_rate_constant_per_s": {"rev-vdW-DF2": [-0.4, 1.9, 3.6], "r²SCAN+rVV10": [-0.8, 1.6, 3.3], "optB88-vdW": [-0.3, 2.0, 3.6], "RPBE": [-0.6, 1.8, 3.4], "range": [0.5, 0.4, 0.3], "range_without_RPBE": [0.5, 0.4, 0.3]}}}, "in_rev-vdW-DF2": {"apart": {"Mo(NH2)Br3*": "Mo to 4 Mo; Br to 1 Mo (×3); N to 1 Mo", "Mo(NH)Br3*": "Mo to 4 Mo; Br to 1 Mo (×3); N to 1 Mo", "H*": "H to 4 Mo"}, "along_the_path": {"before": {"eV_against_the_top_on_the_structures_mesh": -1.26, "parting_N5–H7_Å": 1.03, "bonded": "Mo to 4 Mo; Br to 1 Mo (×3); N to 1 Mo"}, "top": {"eV_against_the_top_on_the_structures_mesh": 0.0, "parting_N5–H7_Å": 1.45, "bonded": "Mo to 4 Mo; Br to 1 Mo (×3); N to 1 Mo; H to 1 Mo"}, "after": {"eV_against_the_top_on_the_structures_mesh": -1.2, "parting_N5–H7_Å": 2.86, "bonded": "Mo to 4 Mo; Br to 1 Mo (×3); N to 1 Mo; H to 4 Mo"}}, "at_the_top": {"bonds_to_the_slab_Å": {"Mo1–Mo(s)": [2.79, 2.82, 2.93, 3.09], "Br2–Mo(s)": [2.63], "Br3–Mo(s)": [2.63], "Br4–Mo(s)": [2.63], "N5–Mo(s)": [2.09], "H7–Mo(s)": [2.0]}, "own_bonds_Å": {"Mo1–Br2": 2.59, "Mo1–Br3": 2.62, "Mo1–Br4": 2.63, "Mo1–N5": 1.93, "N5–H6": 1.03}, "bader_charge_e": -1.22, "bader_charges_e": {"Mo1": 1.01, "Br2": -0.49, "Br3": -0.5, "Br4": -0.5, "N5": -1.08, "H6": 0.37, "H7": -0.03}, "work_function_eV": {"clean": 4.15, "with_it": 4.32}, "d_band_centre_of_the_bonded_atoms_when_clean_eV": -0.3, "largest_move_of_a_slab_atom_Å": 0.24, "wavenumbers_cm-1": "1343i 49 58 63 99 103 108 129 131 154 160 200 213 267 420 521 611 667 873 1202 3331", "structure_Å": "Mo1 0.00 0.00 1.78; Br2 -1.72 1.86 2.34; Br3 1.85 -1.75 2.39; Br4 1.87 1.75 2.38; N5 -1.29 -1.43 1.81; H6 -1.26 -2.30 2.36; H7 -2.58 -1.68 1.20; Mo(s) -1.25 -1.39 -0.28; Mo(s) 1.72 1.57 -0.24; Mo(s) -1.18 1.60 -0.22; Mo(s) 1.68 -1.35 -0.20"}}, "doubts": ["Some of these results are doubtful; see the notes after them."], "notes_on_the_results": {"doubts": ["Mo(NH2)Br3* has a moment in r²SCAN+rVV10 that differs from rev-vdW-DF2's by over 2 μB, so that energy may include the slab's own magnetism.", "Mo(NH)Br3* had the program's warning on its electronic state: density in vacuum."]}, "run_times": ["a search for a fragment's poses with the learned potential PET-MAD (115 atoms): 1,118 s on 16 vCPUs (Intel Xeon).", "a search for a step's saddles with the learned potential PET-MAD (115 atoms): 1,107 s on 16 vCPUs (Intel Xeon).", "rev-vdW-DF2 search for a saddle and its ends in our DFT code, with the learned potential PET-MAD choosing the steps (115 atoms): 7,748 s on 16 vCPUs (Intel Xeon).", "rev-vdW-DF2 relaxation of a slab in our DFT code (108 atoms): 56 s on 16 vCPUs (AMD EPYC).", "rev-vdW-DF2 single point on a slab in our DFT code, with a search for lower electronic states, 2 runs (108 atoms): 35 to 473 s each on 16 vCPUs (AMD EPYC, Intel Xeon).", "r²SCAN+rVV10 single point on a slab in our DFT code, with a search for lower electronic states, 2 runs (108 to 115 atoms): 332 to 422 s each on 16 vCPUs (Intel Xeon).", "optB88-vdW single point on a slab in our DFT code, with a search for lower electronic states, 2 runs (108 to 115 atoms): 66 to 247 s each on 16 vCPUs (AMD EPYC, Intel Xeon).", "RPBE single point on a slab in our DFT code, with a search for lower electronic states, 2 runs (108 to 115 atoms): 90 to 180 s each on 16 vCPUs (AMD EPYC, Intel Xeon).", "searches for saddles and their ends with a learned potential, and not DFT (115 atoms): 19 s on one shared H100.", "rev-vdW-DF2 single point on a slab in our DFT code, with a search for lower electronic states (115 atoms): 514 s on 32 vCPUs (Intel Xeon).", "rev-vdW-DF2 force constants of an adsorbate by finite differences in our DFT code, 2 runs (115 atoms): 1,827 to 2,259 s each on 16 vCPUs (Intel Xeon)."]}